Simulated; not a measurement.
{"formula": "K5NaP2", "space_group": "P6_3/mmc", "property": "Bader charges", "method": {"name": "r²SCAN+rVV10, with Bader's analysis of the density", "program": "our DFT code", "known_error": "In our tests on over 100 crystals, our DFT code's and VASP's mean charges of an element differed by 0.01 e in the median, and by about 0.3 e at most, in perchlorates, where our DFT code's match a calculation with all the electrons."}, "notes": ["A Bader charge is not an oxidation state: in a salt it's usually smaller, and in an alloy it also counts how the atoms share the space.", "Our own script averages the atoms' charges, and gives any maximum of the density on a bond between two like atoms of a non-metal or metalloid to those atoms."], "caution": "The crystal's structure or ground state is in some doubt; see the notes after the results.", "structure": {"cell": {"a": 5.702, "c": 19.714}, "sites": [["K", "2c", "1/3", "2/3", 0.25], ["K", "4e", 0, 0, 0.1209], ["K", "4f", "1/3", "2/3", 0.0514], ["Na", "2d", "1/3", "2/3", 0.75], ["P", "4f", "1/3", "2/3", 0.6154]], "relaxed_in": "r²SCAN+rVV10", "starting_structure": "a calculated one from the Alexandria database"}, "values": {"mean_charges_e": {"K": 0.7, "Na": 0.69, "P": -2.11}, "mean_basin_volumes_Å3": {"K": 27.1, "Na": 13.9, "P": 64.2}}, "ground_state": {"method": "r²SCAN+rVV10", "program": "our DFT code", "energy_above_hull_meV_per_atom": 57, "magnetic_order": "none"}, "notes_on_the_results": {"notes": ["The remaining notes are on the crystal's structure and ground state.", "In r²SCAN+rVV10, a gap as narrow as this crystal's is often half the real one, or less."]}, "run_times": {"this_property": ["Our DFT code, r²SCAN+rVV10 single point with Bader charges (16 atoms, 98 k-points): 41 s on 4 vCPUs (Intel Xeon)."]}}